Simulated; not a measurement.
{"what": "The passage of one H₂ molecule from the gas through monolayer h-BN with a 16-atom hole (four rings, fused as in pyrene) whose 10 rim atoms each carry one H.", "series": ["Gases through monolayer h-BN with a 16-atom hole (four rings, fused as in pyrene) whose 10 rim atoms each carry one H (the gas changes)", "H₂ through openings in monolayer h-BN (the opening changes)", "H₂ through sheets with a 16-atom hole (four rings, fused as in pyrene) whose 10 rim atoms each carry one H (the sheet changes)"], "method": "Plane-wave PAW DFT in VASP 6.6.1, with Gaussian smearing of 0.01 eV, and a correction of the energy for the cell's dipole. Structures, and every value that names no other method, are from r²SCAN+rVV10 on Γ alone, at its own lattice constant. Structures, paths and vibrations are on quicker settings (450 eV, coarser grids and softer datasets), and the values under energies are single points at 500 eV. At each minimum and top the next lower total moment was tried too. So was the next higher, if the free guest and the empty sheet have that much, if moments were opposed, or if the gap for turning a spin was under 1.2 eV. Where a low-lying state had two or more unpaired electrons on separate atoms, one start with those opposed was tried as well. The values of HSE06+D3(BJ), rev-vdW-DF2, RPBE+D3(0) are single points at those structures, from r²SCAN+rVV10's lowest spin state and any of another total within 0.4 eV, and not their own minima or saddles. D3 is added by the library dftd3, with no three-body term. The periodic cell is neutral, with one guest, and the sheet free-standing, with no substrate or field. Spin is collinear, with no spin–orbit coupling. Energies are static, with no zero-point or thermal terms, except where they say so.", "search": "The learned potential PET-MAD-S 1.6 proposed the structures. It relaxed the gas from 36 random places and turns within the sheet, each at a fixed height and within 4.2 Å of the defect's middle, and from ten above it. From 1 of the lowest of those in which the gas and the sheet stayed whole, it pulled the gas out to both sides, which gave 1 whole way through. r²SCAN+rVV10 followed the lowest from end to end, by our own optimiser: each image was relaxed across the path, with a spring to its proposed place, and the saddles of any highest humps were then converged with no spring. A saddle's order was tested only in the gas's own vibrations. Minima were relaxed in r²SCAN+rVV10 with every atom free and the cell fixed. No way was tried on which the gas comes out in pieces or changes atoms with the sheet, and reactions weren't searched for, so a lower route or minimum may exist.", "lab_check": "This kind missed four of its five marks against measurements, in r²SCAN+rVV10, one of them only for want of two rates. The barriers out of bilayer silica's cage for Ar, Kr and Xe are 1% under, 11% over and 22% over those that we infer from release temperatures on Ru (Zhong et al., Adv. Funct. Mater. 29, 1806583), so their rise from Ar to Xe is 57% too steep. Ten wells on graphene are 19% deeper in all than values scaled from graphite's, and neon's twice as deep. Three wells' heights are within 4%. Of twelve measured limits on rates through perfect sheets, ten are met, and for two we have no rate. We found no measured barrier for a known vacancy, boundary or hole, so those are unchecked.", "known_errors": "The search can miss a lower path or minimum. Eight random cases were searched again, harder and from another seed: seven gave the same within 2 meV, and one a top 16% higher. In cells 1.8 times as large, three cases on graphene and h-BN had tops and wells within 7%. The other functionals are at the main one's lattice constant, so part of their spread is strain. In graphene and h-BN, RPBE gains about 0.8 eV for each Å by which the sheet's bonds lengthen in all, which can be most of a low barrier, and rev-vdW-DF2 a third of that. On the chalcogenides that turns the relaxations' noise into up to 0.01 eV, or all of helium's well. ", "definitions": "Energies count from the free, relaxed gas and the empty sheet, unless they say otherwise. The path runs from above the sheet to below it. A height is that of the gas's centre of mass over the sheet's middle plane, as that lies about the opening. A well is a minimum in which the gas is whole, and none of its atoms lies within 1.2 times their covalent radii's sum of one of the sheet's. A minimum that fails that test counts as bonded, but for a noble gas's. The energy that is simply called the well's is that of the lowest before the path's first hump, or where the faces are alike or, as here, a flat sheet buckles by under 0.3 Å, of any deeper one after its last, whose mirror image would come first. One within the opening is any between the first and last humps, and can lie outside the sheet. The contacts are the shortest, and the tightest for the atoms' covalent radii, and needn't be whole shells. An element's widening is the mean move, away from the gas and within the sheet's plane, of its atom that is nearest to the gas and any up to 0.3 Å further. A tilt is the angle of the molecule's axis from the upward normal.", "empty_sheet": {"cell": "B56N56H10", "lattice_constant_A": 2.498, "faces_are_alike": false, "widest_straight_channel_radius_to_the_nuclei_A": 2.97, "buckling_A": 0.24, "cell_moment_muB": 0, "gap_between_the_cells_levels_at_Γ_eV": {"r²SCAN+rVV10": 5.06, "HSE06+D3(BJ)": 5.79}, "about": "This is the lowest form that was found from starts near the plain cut. One whose atoms have hopped to other sites could be lower.", "largest_move_as_the_opening_relaxed_A": 0.46}, "free_gas": {"bonds_A": ["H–H 0.742"], "moment_muB": 0}, "outcome": "In r²SCAN+rVV10 the path's images show no hump of over 0.02 eV, so no saddle was climbed.", "energies": {"well_over_the_free_gas_eV": {"r²SCAN+rVV10": -0.059, "HSE06+D3(BJ)": -0.073, "rev-vdW-DF2": -0.072, "RPBE+D3(0)": -0.107}}, "agreement": {"well_over_the_free_gas": "The 4 functionals span 0.048 eV (81% of r²SCAN+rVV10's value), and agree on the sign."}, "well": {"height_A": 0.05, "from_the_axis_A": 1.01, "tilt_degrees": 13, "own_bonds_A": ["H–H 0.745"], "closest_contacts_A": ["H to H 2.69", "H to H 2.70", "H to H 2.75", "H to H 2.78", "H to H 2.87", "H to H 2.91"], "bader_charge_e": 0.0, "largest_move_of_a_sheet_atom_A": 0.24, "cell_moment_muB": 0, "gap_between_the_cells_levels_at_Γ_eV": {"r²SCAN+rVV10": 5.05, "HSE06+D3(BJ)": 5.76}}, "path": {"about": "In r²SCAN+rVV10 on the quicker settings, with the smearing's entropy. Here energies count from the first image, in which the gas is already near the sheet, at about -0.01 eV from the free gas. The images include the saddles that were climbed. The others are only roughly relaxed, on springs, and can lie a few per cent over those. Of two humps that mirror each other only one was climbed.", "images_height_A": [3.31, 2.77, 2.23, 1.69, 1.23, 0.8, 0.32, -0.21, -0.74, -1.26, -1.79, -2.33, -2.87, -3.41], "images_eV": [0.0, -0.01, -0.01, -0.02, -0.04, -0.04, -0.05, -0.05, -0.05, -0.04, -0.04, -0.02, -0.01, 0.0], "images_tilt_degrees": [12, 12, 12, 10, 13, 4, 15, 22, 31, 44, 54, 54, 54, 54]}, "structures": {"about": "Cartesian positions in Å, from r²SCAN+rVV10, of the guest and then of 30 of the sheet's atoms about its way.", "cell": [[19.986, 0.0, 0.0], [-9.993, 17.309, 0.0], [0.0, 0.0, 14.0]], "empty": ["B -3.12 4.69 -0.12", "N -1.87 4.02 -0.13", "B 1.87 -3.99 0.07", "B -0.62 4.70 -0.08", "N 0.62 4.01 -0.06", "B 4.39 0.38 0.07", "B 3.15 2.53 0.04", "N 4.39 1.81 0.06", "B 1.87 4.68 -0.01", "N 3.13 3.95 0.02", "B -5.62 0.36 -0.08", "N -4.41 -0.39 -0.07", "N -5.62 1.81 -0.12", "B -3.12 -3.96 0.03", "N -1.86 -4.69 0.05", "B -4.38 -1.81 -0.02", "N -3.16 -2.55 0.01", "B -4.40 2.54 -0.15", "B -0.61 -3.99 0.06", "N 0.63 -4.70 0.06", "H -0.56 -2.80 0.08", "H -2.29 -2.05 0.00", "H -3.54 0.11 -0.08", "H -3.37 1.94 -0.19", "H -1.87 3.01 -0.14", "H 0.63 3.00 -0.07", "H 2.14 1.89 0.06", "H 3.33 -0.18 0.09", "H 3.55 -2.05 0.09", "H 1.82 -2.79 0.09"], "well": ["H -0.96 0.50 0.41", "H -0.79 0.50 -0.32", "B -3.12 4.69 -0.03", "N -1.87 4.01 0.01", "B 1.87 -3.99 -0.01", "B -0.62 4.70 0.06", "N 0.62 4.01 0.10", "B 4.39 0.38 0.18", "B 3.15 2.53 0.18", "N 4.39 1.81 0.17", "B 1.87 4.68 0.12", "N 3.13 3.95 0.14", "B -5.62 0.36 -0.18", "N -4.42 -0.39 -0.24", "N -5.62 1.81 -0.16", "B -3.12 -3.96 -0.13", "N -1.86 -4.69 -0.10", "B -4.38 -1.81 -0.20", "N -3.17 -2.55 -0.20", "B -4.40 2.54 -0.15", "B -0.61 -3.99 -0.08", "N 0.63 -4.70 -0.05", "H -0.56 -2.79 -0.10", "H -2.29 -2.05 -0.24", "H -3.54 0.11 -0.28", "H -3.37 1.95 -0.20", "H -1.87 3.01 0.01", "H 0.63 3.00 0.11", "H 2.14 1.89 0.22", "H 3.33 -0.18 0.22", "H 3.55 -2.05 0.12", "H 1.82 -2.79 -0.01"]}, "run_times": ["r²SCAN+rVV10 relaxations of the perfect sheet's unit in VASP, at eight lattice constants (2 atoms): 412 s on 8 vCPUs (AMD EPYC).", "starting structures, relaxed by the learned potential PET-MAD-S 1.6, 2 runs (122 atoms): 122 to 554 s each on 4 vCPUs (AMD EPYC).", "r²SCAN+rVV10 relaxation in VASP, with any trials of other spin states, 6 runs (122 to 124 atoms): 945 to 11,182 s each on 16 vCPUs (AMD EPYC, Intel Xeon).", "r²SCAN+rVV10 relaxation in VASP, with any trials of other spin states (2 atoms): 126 s on 8 vCPUs (AMD EPYC).", "a search for resting places and paths, by the learned potential PET-MAD-S 1.6 (124 atoms): 489 s on 8 vCPUs (Intel Xeon).", "r²SCAN+rVV10 relaxation of one image across its path, in VASP, 14 runs (124 atoms): 281 to 702 s each on 16 vCPUs (AMD EPYC, Intel Xeon).", "single points in VASP, with any trials of other spin states, by r²SCAN+rVV10, rev-vdW-DF2, RPBE+D3(0), 2 runs (122 to 124 atoms): 1,521 to 2,032 s each on 16 vCPUs (AMD EPYC).", "single points in VASP, with any trials of other spin states, by r²SCAN+rVV10, HSE06+D3(BJ), 2 runs (122 to 124 atoms): 1,111 to 1,648 s each on 32 vCPUs (AMD EPYC).", "the guest's vibrations by finite differences, in r²SCAN+rVV10, in VASP (2 atoms): 444 s on 8 vCPUs (Intel Xeon).", "single points in VASP, with any trials of other spin states, by r²SCAN+rVV10, rev-vdW-DF2, RPBE+D3(0) (2 atoms): 258 s on 8 vCPUs (AMD EPYC).", "single points in VASP, with any trials of other spin states, by r²SCAN+rVV10, HSE06+D3(BJ) (2 atoms): 184 s on 8 vCPUs (AMD EPYC).", "single points in VASP, with any trials of other spin states, by r²SCAN+rVV10 (2 atoms): 59 s on 8 vCPUs (Intel Xeon)."]}